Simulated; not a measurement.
{"formula": "RbKPdCl4", "space_group": "Pmmm", "property": "band gap", "method": {"name": "HSE06, without phonons or spin–orbit coupling, but for the values that name the coupling", "program": "dft", "known_error": "We have no test on such crystals, and in our tests on nine compounds of Pd, Pt or Ir without moments, none an oxide, fluoride or chloride, HSE06 missed the measured gap by 0.3 eV on average, either way."}, "notes": ["If this gap lies between the filled and the empty d levels of Pd, excitations within that shell can absorb light far below it.", "Coordinates of k are in the reciprocal axes of the conventional cell."], "structure": {"cell": {"a": 4.117, "b": 6.984, "c": 7.229}, "sites": [["Rb", "1a", 0, 0, 0], ["K", "1g", 0, 0.5, 0.5], ["Pd", "1d", 0.5, 0, 0.5], ["Cl", "4v", 0.5, 0.2363, 0.275]], "relaxed_in": "r²SCAN+rVV10", "starting_structure": "a calculated one from the Open Quantum Materials Database"}, "values": {"band_gap_eV": 3.16, "gap_type": "direct", "valence_top_at": "zone-boundary point k = (0, 0.5, 0.5)", "conduction_bottom_at": "zone-boundary point k = (0, 0.5, 0.5)", "least_direct_gap_eV": 3.16, "band_gap_with_spin_orbit_eV": 3.11}, "ground_state": {"method": "r²SCAN+rVV10", "program": "dft", "energy_above_hull_meV_per_atom": 1, "band_gap_eV": 1.74, "magnetic_order": "none"}, "notes_on_the_results": {"notes": ["The gap with spin–orbit coupling is HSE06's, less the 0.05 eV that the coupling takes from the gap in r²SCAN on this structure."]}, "run_times": {"this_property": ["HSE06 single point with band energies (7 atoms, 54 k-points, bands at 6 k-points): 15 s on 16 vCPUs (Intel Xeon).", "r²SCAN single point, 2 runs (7 atoms): 8 s (54 k-points) and 17 s (180 k-points) on 4 vCPUs (Intel Xeon).", "r²SCAN single point with band energies, 2 runs (7 atoms, 54 k-points): 8 s (bands at 18 k-points) and 14 s (bands at 69 k-points) on 4 vCPUs (Intel Xeon).", "r²SCAN+SOC single point with band energies (7 atoms, 54 k-points, with a search for the band edges over many further k-points): 13 s on 16 vCPUs (Intel Xeon).", "Together these used 11 vCPU-minutes.", "Of these, the runs added for a study of the band edges with spin–orbit coupling (methods run: r²SCAN, r²SCAN+SOC) used 6.6 vCPU-minutes.", "A calculation may also rest on runs that weren't added for it."]}}